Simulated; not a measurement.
{"formula": "Hg2As3Br", "space_group": "C2/c", "property": "dielectric response", "method": {"name": "r²SCAN perturbation theory for the field, and r²SCAN+rVV10 finite displacements for the vibrations, at 0 K", "program": "dft", "known_error": "In our tests against measurements, in r²SCAN, electronic permittivities of main-group and closed-shell compounds were typically 4% too high (65 crystals), and static ones under 20 were 4% off (85, mostly measured at room temperature)."}, "notes": ["In our tests on crystals that have gaps under 1.5 eV and no Pb or Bi, the electronic permittivity was up to 40% off.", "The indices and the reflectance, at normal incidence, hold well below the gap and above the vibrations, and the polarisability is by Clausius and Mossotti's relation. A single permittivity is a mean over directions, and the single index and the reflectance follow from the mean electronic permittivity. The principal indices are listed lowest first, and the birefringence is their spread.", "Tensors have x along a and y in the plane of a and b, and a Born tensor is that of the atom at its site's listed position, with a row for each direction of the field. An element's sites are numbered in the structure's order.", "The listed frequencies are harmonic, at Γ and transverse, with each degenerate set given once. Stability away from Γ wasn't calculated.", "The values leave out spin–orbit coupling.", "The remaining notes are on the crystal's structure and ground state.", "Without spin–orbit coupling, a narrow gap in r²SCAN+rVV10 of a compound of Sb, Te, Hg or Tl can be too wide as well as too narrow."], "caution": "Some of these results are doubtful; see the notes after them.", "values": {"static_permittivity": 19.4, "electronic_permittivity": 11.7, "ionic_permittivity": 7.68, "refractive_index": 3.42, "principal_refractive_indices": [3.242, 3.393, 3.616], "birefringence": 0.374, "reflectance_below_the_gap": 0.3, "electronic_polarisability_Å3_per_formula_unit": 28.5, "static_permittivity_tensor": [[20.5, 0, 0], [0, 18.1, 0], [0, 0, 19.6]], "electronic_permittivity_tensor": [[12.1, 0, -1.2], [0, 11.5, 0], [-1.2, 0, 11.4]], "born_charges_e": [{"site": "Hg", "mean": 1.93, "tensor": [[2.18, -0.53, -0.13], [-0.5, 1.89, 0.19], [-0.03, 0.19, 1.73]]}, {"site": "As1", "mean": -0.43, "tensor": [[-0.6, 0, 0.69], [0, -0.27, 0], [0.66, 0, -0.44]]}, {"site": "As2", "mean": -0.46, "tensor": [[-0.46, -0.24, -0.05], [0.04, -0.43, 0.27], [-0.27, 0.01, -0.5]]}, {"site": "Br", "mean": -2.5, "tensor": [[-2.85, 0, -0.31], [0, -2.65, 0], [-0.06, 0, -2.01]]}], "infrared_active_frequencies_cm-1": [39, 45, 51, 57, 71, 75, 76, 88, 94, 158, 193, 205, 219, 245, 254], "permittivity_that_each_adds": [0.16, 0.03, 0.1, 2.41, 2.06, 1.79, 0.22, 0.53, 0.21, 0.0, 0.0, 0.05, 0.09, 0.0, 0.01], "other_optical_frequencies_cm-1": [31, 35, 40, 46, 58, 62, 72, 79, 84, 111, 181, 209, 217, 224, 240, 254, 261, 263], "highest_polar_longitudinal_frequency_cm-1": 255}, "structure": {"cell": {"a": 8.121, "b": 9.32, "c": 8.171, "beta": 99.25}, "sites": [["Hg", "8f", 0.2213, 0.1321, 0.1538], ["As", "4e", 0, 0.295, 0.25], ["As", "8f", 0.1292, 0.4387, 0.4855], ["Br", "4e", 0, 0.8653, 0.25]], "relaxed_in": "r²SCAN+rVV10", "starting_structure": "a calculated one from the Materials Project"}, "ground_state": {"method": "r²SCAN+rVV10", "program": "dft", "energy_above_hull_meV_per_atom": 0, "magnetic_order": "none"}, "notes_on_the_results": {"notes": ["The least direct gap is only 1.44 eV in r²SCAN+rVV10, whose gaps are usually too narrow, so the electronic permittivity and the figures that grow with it may be too large. In our tests r²SCAN's ε∞ was 7% above measurement in GaAs, but 29% in Cu₂O, whose band edge has d states.", "Of the 7.68 that the ions add to the mean permittivity, 2.41 comes from the vibration at 57 cm⁻¹ (kinetic energy 70% Br and 23% Hg), 2.06 from that at 71 cm⁻¹ (39% Br, 31% Hg and 29% As) and 1.79 from that at 75 cm⁻¹ (52% Br, 30% As and 18% Hg). The lowest vibration that adds 0.1 or more is at 39 cm⁻¹ (86% Hg and 13% As), and adds 0.16. The polar vibrations' mean frequency, weighted by what each adds and taken over inverse squares, is 66 cm⁻¹.", "The lowest optical vibration's kinetic energy is 93% Hg, and the highest one's 100% As.", "The structure's symmetry forbids piezoelectricity.", "The remaining notes are on the crystal's structure and ground state.", "Learned potentials relaxed some other structures of this formula and put them higher, and DFT didn't calculate them, so one may still be lower."]}, "run_times": {"this_property": ["r²SCAN+rVV10 finite-difference Γ-point phonons with their ground state (12 atoms, 75 k-points): 90 s on 16 vCPUs (AMD EPYC).", "r²SCAN DFPT permittivity and Born charges with their ground state (12 atoms, 75 k-points, further k-points of its own for the field's response): 1.8 min on 16 vCPUs (AMD EPYC).", "Together these used 53 vCPU-minutes."]}}